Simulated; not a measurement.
{"film": "amorphous In–Zn oxide (In:Zn = 2:1)", "defect": "one Cl in place of an O", "series": "Cl atoms in place of O in amorphous In–Zn oxide (In:Zn = 2:1), from site to site", "method": "Plane-wave PAW DFT in our DFT code, at the one k-point (¼, ¼, ¼) and at the film's own fixed lattice. r²SCAN found the structures, with the middle of a smooth cutoff at 330 eV in the searches and then at 540 eV. HSE06, DD-PBE0 and HISS are single points at those structures, at 510 eV. DD-PBE0 has 1/ε∞ = 0.246 of exact exchange, by the film's calculated ε∞, and HISS is a double range-separated hybrid. An even number of electrons was relaxed without spin, and then tested for a lower magnetic state in r²SCAN, but not in the hybrids. \"HSE06, relaxed\" is no single point, but has each structure converged again in HSE06. At each charge DFT relaxed starting structures about the site. Where a first round of those gave a form of the wanted sort, with an even number of electrons, a learned potential proposed more. The lowest form of that sort was taken, which needn't be the lowest in the cell. Where hops were searched, it then settled, step by step, into any lower minimum that it reaches with its charge kept, either over less than 0.2 eV or, if that minimum is no hop away, by a way no higher than its lowest hop. The film wasn't annealed about it. At +1 it's the ion Cl⁻ at the chosen O's site, or within 2.5 Å of it. At −1, r²SCAN searched for a form that traps two further electrons on metals, of which one lies within 4.2 Å of that site or of the ion. Where there is none, or the level (+1/−1) lies over the conduction edge, it's a shallow donor as far as this search shows, and any such trap is at most metastable. Its starts had the ion at or beside its site, so that form and level are for an ion that has had no time to diffuse away. Parting into a neutral vacancy and a distant ion is often lower, and is estimated apart, where both were calculated. That adds the vacancy's formation energy to that of the added ion that is its cell's lowest in r²SCAN, with no interaction or barrier. Charge 0 wasn't searched, since all three traps of one electron that we tested gave it to the band in a larger cell. A formation energy has the Fermi level at the same method's conduction edge, counts Cl from ½Cl₂ and O from ½O₂ at rest, and has Kumagai and Oba's correction for a charge's images. A level (q/q′) is the Fermi level at which those charges' lowest forms tie. Unless they say otherwise, levels are counted from the same method's conduction edge in the perfect cell, with its atoms at rest, so a positive one is in the band. The valence edge is that cell's highest filled level, and a level under it means that the holes would rather be in the band. Two charges' forms may lie at different places, and what is calculated from both then includes the energy of that move. The edges are from a 2×2×2 mesh through Γ. Electrons that spread over more than a quarter of the atoms are the band's, and give no value. Atoms' charges and spins, lengths and harmonic wavenumbers are r²SCAN's, the last with all but the defect's own atoms held. A free energy adds the ideal gases, those atoms' modes and an O₂'s spin states, less the chosen O's three modes for each O of the film that those atoms include or replace, and no other change in the film's vibrations or edges. To see whether the glass itself had relaxed, each of r²SCAN's forms was undone and relaxed, which can miss a gain. A form one hop away wasn't, and may include one. It's the end of a hop that was recorded, and others may end lower. In, Ga and Zn count as bonded to O, F or N within 2.65, 2.35 and 2.5 Å, and to Cl within 0.35 more. Two anions are bonded within 2.1 Å, or 2.3 with Cl. A metal's count of O leaves out an added O₂. Its bond to O is broken or made if it passes that length by 0.15 Å on both sides. Coordinates are in Å from the middle of the defect's anions, or from the O that has most of a lone hole, as are a form's distances to the chosen site and to other forms. The film's change leaves out any atom that is added or taken out, with its bonds.", "film's_making": "The film is modelled by 8 cubic, periodic and stoichiometric cells of 168 atoms, with no surface and no hydrogen of their own. A learned potential cooled each from a melt, at 30 K/ps from 1,900 to 700 K, at no pressure. Most compositions were cooled more slowly, but those like this one then tend to crystallise. r²SCAN relaxed the cells to zero pressure, though a cube keeps a shear stress of about 1 GPa, and aged them: it put a vacancy (neutral, and +2) or a proton at each O, or a hydride beside each metal atom, relaxed, undid that and relaxed again, and kept any form that was over 0.04 eV lower with no O–O or metal–metal bond. A wider search can still find lower ones. A sputtered or ALD film isn't made so, and its structure may differ.", "known_errors": "At 30 sites of ten such defects in three compositions, r²SCAN's search was repeated with up to twice the starts and other random shakes. Of their 55 forms, 51 kept their energy within 0.05 eV. The other four differed by 0.3 to 0.5 eV (20 to 35% of r²SCAN's mean gap), two each way, so a search can miss a lower form. The two that fell were among the five traps beside F or Cl, so the level (+1/−1) may well be too high, there by 0.15 eV. In cells four times as large, relaxed again in r²SCAN at the lower cutoff and with no new search, 55 formation energies moved by 0.13 eV, and 39 levels by 0.12 (root mean squares; both about 9% of that gap). Those of charged added O, of two holes and of two trapped electrons moved by up to 0.5. At the same structures, 16 r²SCAN levels differed in VASP by 0.04 eV, and 47 formation energies by 0.08 (root mean squares; 3 and 6% of that gap). At 15 sites this defect's formation energy at +1 was higher there, by 0.13 eV (9%) on average, for a reason that we haven't traced. From each method's conduction edge, 27 two-electron levels of added O, and of N, F or Cl in an O's place, lay on average 0.60 eV higher in r²SCAN than in the RPA with G₀W₀'s edge, and 0.42 higher in HSE06 (20 and 14% of G₀W₀'s gap). DD-PBE0's and HISS's differed from the RPA's by 2 and 4% of it (root mean squares).", "lab_check": "No energy or level of this defect in an amorphous film was compared with a measurement, so those and their trends with composition are unchecked. In crystals, the enthalpies of making ZnCl₂, GaCl₃ and InCl₃ from their metals' oxides and Cl₂, with O₂ given off, were compared with measured ones, at 298 K and with r²SCAN's harmonic modes. HSE06's were 0.06 eV off for each Cl (a root mean square; 25% of these small enthalpies), within our bar of 0.2 eV, r²SCAN's 28%, DD-PBE0's 24% and HISS's 9%. HSE06's changes between metals were off by 12% of the measured changes, within our bar of 50%. None has dispersion, which would lower these open crystals, so errors may cancel there. HSE06's gap of amorphous InGaZnO₄ is 21% under measured ones, and DD-PBE0's and HISS's are 8 to 9% over.", "cell": {"atoms": "In48 Zn24 O96", "side_Å": 13.0, "film's_density_g/cm³": 6.48}, "site": "cell 2, site 93 (In4), an O that was chosen at random, apart from its cell's others", "that_O_in_the_perfect_film": {"its_metals_(and_how_many_O_each_has)": "In at 2.13 Å (6 O), In at 2.17 Å (5 O), In at 2.18 Å (5 O), In at 2.24 Å (5 O)", "Bader_charge_e": -1.29, "electron's_potential_energy_over_the_mean_at_O_eV": 0.03, "atoms_within_3.5_Å_of_it_xyz": "O 0.00 0.00 0.00; In -1.60 -0.60 1.28; In 1.53 1.05 1.13; In -0.21 1.48 -1.59; In 0.29 -2.09 -0.74; O 0.24 2.61 0.15; O -0.49 -2.39 1.16; O -2.05 0.51 -1.97; O 2.31 -1.81 -0.78; O 1.44 0.68 -2.61; O -0.33 0.05 3.09; O 2.42 -0.79 1.91; O -0.63 -1.78 -2.64; O -2.80 1.14 1.34; O 3.11 1.40 -0.11; O -3.27 -1.16 -0.40"}, "cell's_gap_eV": {"r²SCAN": 0.71, "HSE06": 1.81, "DD-PBE0": 2.46, "HISS": 2.69, "HSE06, relaxed": 1.94}, "calculated_static_permittivity_in_the_correction": 14.2, "charges": [{"charge": "+1", "starting_structures": "25", "it_is": "a chloride ion", "its_anions": [{"atom": "Cl", "its_metals_(and_how_many_O_each_has)": "In at 2.56 Å (5 O), In at 2.58 Å (4 O), In at 2.64 Å (5 O), In at 2.85 Å (5 O)", "Bader_charge_e": -0.64}], "from_the_chosen_site_Å": 0.48, "film's_change": {"furthest_move": "O by 1.21 Å", "move_over_0.5_Å": "2 O and 1 In", "bonds_broken": "1 In–O", "bonds_made": "2 In–O"}, "atoms_within_3.5_Å_xyz": "Cl 0.00 0.00 0.00; In -2.08 -0.34 1.46; In -0.56 1.94 -1.61; In 1.48 1.70 1.37; O -0.15 2.81 0.25; In -0.49 -2.77 -0.46; O -1.16 -2.21 1.45; O 2.08 -0.43 2.02; O 1.53 -2.56 -0.20; O 1.11 1.09 -2.59; O -0.96 -1.70 -2.36; O -2.34 0.83 -1.82; O -0.75 0.30 3.19; In 0.44 -1.64 2.95; O 2.91 1.77 -0.07", "its_own_atoms'_wavenumbers_cm⁻¹": [289, 213, 204], "formation_energy_eV": {"r²SCAN": 1.08, "HSE06": 1.34, "DD-PBE0": 1.63, "HISS": 1.84, "HSE06, relaxed": 1.46}, "of_which_the_images'_correction_in_r²SCAN_eV": 0.11, "to_add_for_a_free_energy_eV": {"against": "1 bar of Cl₂ and 0.2 bar of O₂", "100 °C": -0.03}}, {"charge": "−1", "starting_structures": "32, of which 32 shared their charge with a band, or had no bond to hold it", "no_form": "r²SCAN found none here, and the hybrids weren't tried."}], "levels_from_the_conduction_edge_eV": "None was found: in r²SCAN no form kept further electrons at the defect, so there it's probably a shallow donor.", "formation_energy_of_this_site's_bare_vacancy,_before_any_settling_elsewhere,_by_charge_eV": {"+2": {"r²SCAN": 1.6, "HSE06": 1.65, "DD-PBE0": 2.23, "HISS": 2.57, "HSE06, relaxed": 1.81}}, "energy_of_filling_it_from_½Cl₂,_with_electrons_at_the_conduction_edge_eV": {"from charge +2 to +1": {"r²SCAN": -0.52, "HSE06": -0.3, "DD-PBE0": -0.6, "HISS": -0.73, "HSE06, relaxed": -0.35}}, "notes": ["HSE06's relaxation of the perfect film moved an atom by 0.8 Å, so its formation energies may include a change of the film's own."], "note_on_the_runs": "A run of rough relaxations has up to four, with the time of all and the steps of the longest.", "run_times": ["rough r²SCAN relaxations of a search, in our DFT code, 18 runs (168 atoms): 47 to 1,062 s each on 4 vCPUs (AMD EPYC, Intel Xeon).", "relaxations with a learned potential, and not DFT (168 atoms): 7 s on one shared H100.", "r²SCAN relaxation and single point, in our DFT code, 2 runs (168 atoms): 164 to 371 s each on 8 vCPUs (AMD EPYC, Intel Xeon).", "single points in HSE06, DD-PBE0, HISS, with the search for lower states, in our DFT code (168 atoms): 43 s on one H100.", "HSE06 relaxation and single point, in our DFT code (168 atoms): 21 s on one H100.", "r²SCAN force constants by finite differences, in our DFT code, 2 runs (168 atoms): 160 to 234 s each on 8 vCPUs (AMD EPYC).", "the molecule Cl₂ in each method, with its modes, in our DFT code (2 atoms): 154 s on 8 vCPUs (AMD EPYC 9755).", "the molecule O₂ in each method, in our DFT code (2 atoms): 246 s on 8 vCPUs (AMD EPYC).", "single points in HSE06, DD-PBE0, HISS, with the search for lower states, in our DFT code (168 atoms): 50 s on one H200.", "HSE06 relaxation and single point, in our DFT code (168 atoms): 26 s on one H200.", "single points in r²SCAN, HSE06, DD-PBE0, HISS, with the search for lower states, in our DFT code (168 atoms): 145 s on one H200.", "single points in HSE06, with the search for lower states, in our DFT code (168 atoms): 40 s on one H200."]}